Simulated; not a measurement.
{"formula": "Na2Pb3CeSe6", "space_group": "C2/m", "property": "Bader charges", "method": {"name": "r²SCAN+rVV10, with Bader's analysis of the density", "program": "our DFT code", "known_error": "In our tests on over 100 crystals, our DFT code's and VASP's mean charges of an element differed by 0.01 e in the median, and by about 0.3 e at most, in perchlorates, where our DFT code's match a calculation with all the electrons."}, "notes": ["A Bader charge is not an oxidation state: in a salt it's usually smaller, and in an alloy it also counts how the atoms share the space.", "Our own script averages the atoms' charges, and gives any maximum of the density on a bond between two like atoms of a non-metal or metalloid to those atoms.", "The values leave out spin–orbit coupling.", "The remaining notes are on the crystal's structure and ground state.", "r²SCAN leaves the 4f electron of trivalent Ce at the Fermi level, which can make an insulator a metal. A partly filled 4f shell has several states in r²SCAN, and a calculation can end in one that is up to 0.1 eV per atom above the lowest."], "caution": "The crystal's structure or ground state is in some doubt; see the notes after the results.", "values": {"mean_charges_e": {"Na": 0.85, "Pb": 0.97, "Ce": 1.83, "Se": -1.07}, "mean_basin_volumes_Å3": {"Na": 9.6, "Pb": 25.5, "Ce": 19.9, "Se": 35.6}}, "structure": {"cell": {"a": 7.359, "b": 12.691, "c": 7.447, "beta": 108.88}, "sites": [["Na", "4g", 0, 0.1667, 0], ["Pb", "2c", 0, 0, 0.5], ["Pb", "4h", 0, 0.3335, 0.5], ["Ce", "2b", 0, 0.5, 0], ["Se", "4i", 0.2636, 0, 0.2456], ["Se", "8j", 0.2372, 0.3417, 0.2334]], "relaxed_in": "r²SCAN+rVV10", "starting_structure": "a calculated one from the Alexandria database"}, "ground_state": {"method": "r²SCAN+rVV10", "program": "our DFT code", "energy_above_hull_meV_per_atom": 4, "magnetic_order": "none"}, "notes_on_the_results": {"notes": ["The remaining notes are on the crystal's structure and ground state.", "Spin–orbit coupling narrows the gap in r²SCAN+rVV10 little, if at all. In our tests on such compounds of Pb, Bi or Po, that gap was typically 20 to 30% narrower than HSE06's, which may itself be too wide.", "Its Ce comes out tetravalent, with no moment, which is doubtful in a compound without N, O, F or Cl: in our tests Ce was trivalent in all 30 such compounds that had a gap and a measured structure, though most of their formulas ask for that. So the real crystal, if it exists, may have moments on Ce, and then a narrower gap or none, whatever the method's usual error."]}, "run_times": {"this_property": ["Our DFT code, r²SCAN+rVV10 single point with Bader charges (12 atoms, 5×5×5 k-mesh): 28 s on 16 vCPUs (Intel Xeon)."]}}